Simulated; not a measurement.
{"formula": "Ag2CdSiTeSe3", "space_group": "Cm", "property": "point defect", "of": {"defect": "N on Se's site", "site": ["Se", "2a", 0.8543, 0, 0.7006]}, "method": {"name": "r²SCAN+rVV10 supercell at one k-point, searched from several starting structures in PBEsol, corrected for its size, and set against HSE06's band edges", "program": "VASP 6.6.1, with our DFT code for the band edges and the permittivity, and pydefect 0.10.1 for the correction", "known_error": "Twenty-four acceptors' levels were 0.26 eV from measured ones on average, and mostly too deep; formation energies were 0.5 eV off for Schottky and Frenkel pairs, nearly all in halides, and a like calculation of neutral oxygen vacancies was 0.8 eV off."}, "notes": ["Charges from +1 to −1 were calculated, in a supercell of 48 atoms whose images lie 11.1 Å apart. There, at one mean-value k-point, away from Γ, VASP relaxed eleven defect structures with PBEsol, and then, with r²SCAN+rVV10, the best at each charge that the defect held. A relaxation stops, often at its first step in the second functional, once it is predicted to gain under 4 meV more in the first or 8 meV in the second, and that gain is counted. One that runs out of steps may have up to 50 meV left. The size correction (after Kumagai and Oba) uses a static permittivity of 9.7 to 11.2 by axis. Of two sites it is on the one that is lowest at a charge of −1, by 0.08 eV in PBEsol. Its other charges were started only there, and on another site its levels may differ.", "Only the nearest neighbours are listed, so longer bonds may be left out.", "The remaining notes are on the crystal's structure and ground state.", "r²SCAN+rVV10 puts Cu's and Ag's filled d levels too high, so such a compound's gap is typically 0.6 to 1.1 eV too narrow, and can close."], "caution": "Some of these results are doubtful; see the notes after them.", "values": {"host_band_gap_eV": 1.21, "stable_charges": [0, -1], "transition_levels": [{"charges": "0/-1", "above_valence_band_eV": 0.1, "below_conduction_band_eV": 1.11, "kind": "shallow acceptor"}], "formation_energy_with_fermi_level_at_valence_band_top_eV": {"0": 3.29, "-1": 3.38}, "formation_energy_with_fermi_level_in_mid_gap_eV": 2.78, "growth_for_these_energies": {"favours_the_defect": "most", "chemical_potentials_from_elements_at_0_K_eV": {"N": -1.58, "Se": -0.24}, "in_equilibrium_with": ["the phases into which the crystal would decompose, in its place", "elemental Te", "solid Ag₂Te from the Materials Project", "solid SiSe₂ (structure by analogy)", "solid Si₃N₄ from the Materials Project", "solid Ag₈SiSe₆ from Alexandria"]}}, "structure": {"cell": {"a": 8.453, "b": 8.272, "c": 7.328, "beta": 124.04}, "sites": [["Ag", "4b", 0, 0.2284, 0], ["Cd", "2a", 0.4725, 0, 0.4823], ["Si", "2a", 0.965, 0, 0.4795], ["Te", "2a", 0.3234, 0, 0.7419], ["Se", "2a", 0.8543, 0, 0.7006], ["Se", "4b", 0.3675, 0.2787, 0.2518]], "relaxed_in": "r²SCAN+rVV10", "starting_structure": "a calculated one from the Open Quantum Materials Database"}, "ground_state": {"method": "r²SCAN+rVV10", "program": "our DFT code", "energy_above_hull_meV_per_atom": 62, "magnetic_order": "none"}, "notes_on_the_results": {"notes": ["Aligned by the mean electrostatic potential, HSE06's valence-band top lies 0.34 eV below r²SCAN+rVV10's, and its conduction-band bottom 0.22 eV above r²SCAN+rVV10's, whose gap is 0.65 eV with the supercell's settings. These values leave out spin–orbit coupling, which hardly changes the ground state's gap. Unless it is said below, a deep level stays put while those edges move, so its depth changes by that edge's shift.", "The level (0/−1) is shallow: no deeper state of its hole was found by a search that began in PBEsol, and a hydrogen-like model with a calculated band mass of 0.81 free-electron masses binds it by roughly 0.097 eV.", "At a charge of −1, it has 1 Si at 1.66 Å, 2 Ag at 2.22 Å and 1 Cd at 2.21 Å, where Se had 1 Si at 2.28 Å, 2 Ag at 2.62 Å and 1 Cd at 2.68 Å, and lies 0.3 Å off the site.", "These energies put the crystal 62 meV per atom above its competing phases of other formulas, so it is taken as level with them, which narrows the chemical potentials' range or fixes them.", "With the Fermi level at the valence-band top, the formation energy is 4.40 eV at a charge of +1. By these runs that charge is never stable, and in a larger cell the defect may not keep it.", "N₂ is taken as no richer than at 1000 K and 1 bar, and all else is at 0 K. No growth is in equilibrium with so unstable a crystal. Its own atoms' chemical potentials are on average 0.06 eV higher than those that are used, and one element's may be many times that, which would shift the formation energies, but not the levels."]}, "run_times": {"this_property": ["Our DFT code, r²SCAN single point, 2 runs (8 atoms): 11 s (45 k-points) and 22 s (180 k-points) on 4 vCPUs (AMD EPYC).", "Our DFT code, r²SCAN single point with band energies (8 atoms, 120 k-points, bands at 195 k-points): 22 s on 16 vCPUs (AMD EPYC).", "Our DFT code, r²SCAN single point with band energies, 2 runs (8 atoms, 120 k-points, bands at 15 k-points): 28 to 32 s each on 4 vCPUs (Intel Xeon).", "Our DFT code, HSE06 single point with band energies (8 atoms, 75 k-points, bands at 1 k-point): 80 s on 16 vCPUs (AMD EPYC).", "Our DFT code, r²SCAN single point with band energies (8 atoms, 100 k-points, bands at 4 k-points): 17 s on 4 vCPUs (AMD EPYC).", "Our DFT code, r²SCAN DFPT Γ-point phonons, permittivity and Born charges with their ground state (8 atoms, 180 k-points, further k-points of its own for the field's response): 2.6 min on 16 vCPUs (AMD EPYC).", "pydefect, finite-size charge corrections, 11 runs: 2 to 3 s each on 4 vCPUs, summing to 25 s.", "Its runs, timed or not, include those on the perfect crystal, and any on an element, but not those behind its hull of competing phases."]}}